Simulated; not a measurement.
{"formula": "CsEuInTe3", "space_group": "Cmcm", "property": "relaxed structure and formation energy", "method": {"name": "r²SCAN+rVV10", "program": "dft"}, "notes": ["A learned potential took the relaxation's first steps, and DFT finished it. No distortion of lower symmetry was looked for, except any that an order of spins or orbitals brings, so the crystal may be unstable against one.", "The values with spin–orbit coupling rest on a further run, with no atom moved and the spins started along c. All the others leave it out.", "The hull is built from a list of measured and predicted phases of these elements, in the same method. Most of those were relaxed by a learned potential and then loosely by DFT, which in a few left the potential's cell as it was.", "A label such as Te1 counts that element's sites, in the structure's order.", "Our list of phases has no other structure of this formula, so none was compared.", "r²SCAN can make the volume of a compound of divalent Eu 5% too small."], "caution": "Some of these results are doubtful; see the notes after them.", "values": {"formation_energy_eV_per_atom": -1.236, "energy_above_hull_meV_per_atom": 35, "cohesive_energy_eV_per_atom": 3.46, "band_gap_eV": 0.0, "states_at_fermi_level_per_eV_per_atom": null, "unenhanced_sommerfeld_coefficient_mJ_per_K2_per_mol_of_atoms": null, "density_g_per_cm3": 5.41, "volume_Å3_per_atom": 40.0, "magnetic_order": "antiferromagnetic", "kind_of_order_is_decided_in_this_method": false, "net_moment_μB_per_formula_unit": 0.0, "formation_energy_with_spin_orbit_eV_per_atom": -1.233, "band_gap_with_spin_orbit_eV": 0.0, "states_at_fermi_level_with_spin_orbit_per_eV_per_atom": null, "dimensions_of_bonding": 3, "is_polar": false, "nearest_neighbours_Å": {"In–Te": 2.76, "Eu–Te": 3.25, "Cs–Te": 3.84}, "neighbours": {"Cs": "8 Te (2 at 3.84, 4 at 3.90 and 2 at 4.27 Å) and 2 In at 4.26 Å", "Eu": "6 Te (2 at 3.25 and 4 at 3.28 Å) [EuTe₆ octahedron]", "In": "4 Te (2 at 2.76 and 2 at 2.91 Å) [InTe₄ tetrahedron, angles 106 to 115°]", "Te1": "2 In at 2.91 Å (106° apart), 2 Eu at 3.25 Å and 2 Cs at 3.84 Å", "Te2": "1 In at 2.76 Å, 2 Eu at 3.28 Å and 3 Cs (2 at 3.90 and 1 at 4.27 Å)"}, "shortest_distances_of_other_pairs_Å": {"Eu–In": 3.92}, "lowest_mixture_of_other_formulas": [{"formula": "CsInTe2", "space_group": "I4/mcm", "share_of_atoms": 0.667, "formation_energy_eV_per_atom": -0.921, "structure_is_by_analogy": true}, {"formula": "EuTe", "space_group": "Fm-3m", "share_of_atoms": 0.333, "formation_energy_eV_per_atom": -1.973, "structure_is_from": "the Materials Project"}], "energy_above_that_mixture_meV_per_atom": 35}, "structure": {"cell": {"a": 4.653, "b": 16.752, "c": 12.318}, "sites": [["Cs", "4c", 0, 0.2554, 0.25], ["Eu", "4a", 0, 0, 0], ["In", "4c", 0, 0.5423, 0.25], ["Te", "4c", 0, 0.9375, 0.25], ["Te", "8f", 0, 0.3694, 0.5605]], "relaxed_in": "r²SCAN+rVV10", "before_relaxation": {"source": "a calculated one from the Open Quantum Materials Database", "space_group": "Cmcm", "cell": {"a": 4.653, "b": 17.325, "c": 12.485}, "sites": [["Cs", "4c", 0, 0.2544, 0.25], ["Eu", "4a", 0, 0, 0], ["In", "4c", 0, 0.5425, 0.25], ["Te", "4c", 0, 0.9384, 0.25], ["Te", "8f", 0, 0.3736, 0.5613]]}}, "notes_on_the_results": {"notes": ["Through its 6 Te, Eu shares edges with 2 Eu and 4 In, and corners with 2 Eu (Eu–Te–Eu 142°). Through its 4 Te, In shares edges with 4 Eu, and corners with 2 In (In–Te–In 106°). That count leaves out Cs.", "The formation energy is relative to bcc Cs, distorted bcc Eu (antiferromagnetic in r²SCAN+rVV10), fcc In and trigonal Te.", "The CsInTe₂ in the mixture lies 4 meV per atom below a measured form, which is in space group C2/c (COD 4336326).", "The magnetic order is undecided, since the lowest states are too close to rank with confidence.", "Any gap is under 0.05 eV, as the valence and conduction bands touch or nearly do. r²SCAN puts europium's filled 4f states too high, which often closes a gap. In that functional the crystal's electrons nearly fill whole bands, so the real one may well be a semiconductor.", "r²SCAN+rVV10 can choose the wrong magnetic order in a metal.", "No value is given for the states at the Fermi level or the Sommerfeld coefficient, since the states vary too steeply with energy there for an average to describe them."], "on_the_method": {"known_error": "On compounds with a large volume per atom in our tests, it missed measured formation enthalpies by 0.06 eV per atom and volumes by 1.7% on average. Its competing phases and elements may have used any of our builds. Put on one zero, their energies agreed within 0.13 meV per atom in nine of ten, but about one magnetic run in fifty ended in another state."}}, "run_times": {"relaxation_and_ground_state": ["The learned potential PET-OMat, first guess at the structure, which DFT may not use (12 atoms): 10 s on 4 vCPUs (AMD EPYC).", "r²SCAN+rVV10 single point (12 atoms, 24 k-points, spin-polarised): 35 s on 4 vCPUs (Intel Xeon).", "r²SCAN+rVV10 single point, 13 runs (spin-polarised, light settings): from 13 s (12 atoms, 120 k-points) to 66 s (24 atoms, 90 k-points) on 16 vCPUs (Intel Xeon), summing to 6.8 min.", "r²SCAN+rVV10 relaxation, 3 runs (12 atoms, spin-polarised): from 55 s (96 k-points, 8 steps) to 69 s (180 k-points, 5 steps) on 16 vCPUs (Intel Xeon), summing to 3.2 min.", "r²SCAN+rVV10 single point with band energies (12 atoms, 180 k-points, bands at 139 k-points, spin-polarised): 95 s on 16 vCPUs (Intel Xeon).", "r²SCAN+rVV10 single point with density of states (12 atoms, 60 k-points, 480-point k-mesh for the density of states, spin-polarised): 48 s on 16 vCPUs (Intel Xeon).", "r²SCAN+rVV10+SOC single point with density of states (12 atoms, 60 k-points, 480-point k-mesh for the density of states): 11 min on 16 vCPUs (Intel Xeon).", "Together these used 6.2 vCPU-hours."]}}